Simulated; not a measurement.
{"formula": "Cs3NaZn2Cl8", "space_group": "P-3m1", "property": "effective masses", "method": {"name": "r²SCAN+rVV10 without spin–orbit coupling or phonons, as the bare bands' conductivity masses, averaged over each edge's carriers at 300 K", "program": "The DFT code and BoltzTraP2 26.3.1", "known_error": "We have no test on bands as narrow as its holes', whose masses depend strongly on the functional, and whose real carriers often hop as small polarons, while in our tests the electrons' masses of 12 semiconductors were 8% off HSE06's."}, "notes": ["A carrier's mass is the harmonic mean over directions.", "The distance to the next band is the least at one k-point, among the states within 0.1 eV of the edge.", "Spin–orbit coupling splits a degenerate valence top, and can make the holes' density-of-states mass lighter.", "The remaining notes are on the crystal's structure and ground state.", "The gap of a halide in r²SCAN+rVV10 is typically 25 to 35% too narrow, by our tests."], "values": {"electron_mass_mₑ": 0.44, "electron_masses_by_direction_mₑ": {"in the ab plane": 0.43, "along c": 0.45}, "electron_density_of_states_mass_mₑ": 0.43, "effective_density_of_conduction_states_at_300_K_per_cm3": 7.1e+18, "conduction_bottom_at": "Γ", "distance_to_the_next_conduction_band_eV": 0.88, "hole_mass_mₑ": 7.3, "hole_masses_by_direction_mₑ": {"in the ab plane": 5.2, "along c": 42}, "hole_density_of_states_mass_mₑ": 8.8, "effective_density_of_valence_states_at_300_K_per_cm3": 6.5e+20, "valence_top_at": "Γ", "distance_to_the_next_valence_band_eV": 0.0}, "structure": {"cell": {"a": 7.221, "c": 9.43}, "sites": [["Cs", "1a", 0, 0, 0], ["Cs", "2d", "1/3", "2/3", 0.368], ["Na", "1b", 0, 0, 0.5], ["Zn", "2d", "1/3", "2/3", 0.7844], ["Cl", "2d", "1/3", "2/3", 0.0176], ["Cl", "6i", 0.1672, 0.8328, 0.6852]], "relaxed_in": "r²SCAN+rVV10", "starting_structure": "a calculated one from the Alexandria database"}, "ground_state": {"method": "r²SCAN+rVV10", "program": "dft", "energy_above_hull_meV_per_atom": 9, "magnetic_order": "none"}, "notes_on_the_results": {"notes": ["Two bands meet at the valence top, to within 5 meV."]}, "run_times": {"this_property": ["r²SCAN+rVV10 single point with band energies, 5 runs (14 atoms, 36 k-points): from 10 s (bands at 24 k-points) to 32 s (bands at 320 k-points) on 16 vCPUs, summing to 91 s.", "BoltzTraP2, band interpolation and Boltzmann transport (14 atoms, 12 bands, 155 irreducible k-points): 6 s on 4 vCPUs (AMD EPYC).", "Together these used 25 vCPU-minutes."]}}